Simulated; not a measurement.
{"formula": "Sr2HgSbAs", "space_group": "Cmc2_1", "property": "spin–orbit splittings at the band edges", "method": {"name": "r²SCAN with spin–orbit coupling", "program": "dft", "known_error": "In our tests on 11 semiconductors with no atom heavier than tellurium, r²SCAN's split-off energies were typically 5% under the measured ones (in Carrier and Wei, arXiv:cond-mat/0403409), while its gaps are usually too narrow, and its spin splittings have had only one test against measurement (Sakano et al., arXiv:1205.3005)."}, "notes": ["The bands, and so the gap, were made self-consistent with spin–orbit coupling, with no atom moved.", "Coordinates of k are in the reciprocal axes of the conventional cell.", "The remaining notes are on the crystal's structure and ground state.", "The ground state's two gaps alone don't show whether spin–orbit coupling has inverted the bands."], "caution": "Some of these results are doubtful; see the notes after them.", "structure": {"cell": {"a": 4.603, "b": 16.869, "c": 7.909}, "sites": [["Sr", "4a", 0, 0.0328, 0], ["Sr", "4a", 0, 0.2173, 0.3761], ["Hg", "4a", 0, 0.4071, 0.1664], ["Sb", "4a", 0, 0.4248, 0.7898], ["As", "4a", 0, 0.1722, 0.7552]], "relaxed_in": "r²SCAN+rVV10", "starting_structure": "a calculated one from the Open Quantum Materials Database"}, "values": {"r²SCAN_gap_without_the_coupling_eV": 0.23, "r²SCAN_gap_with_the_coupling_eV": 0.16, "valence_top_at": "near k = (0, 0.02, 0.01)", "conduction_bottom_at": "near k = (0.01, 0, 0)", "valence_spin_splitting_meV": 13, "valence_spin_splitting_coefficient_α_eV_Å": 0.89, "conduction_spin_splitting_meV": 27, "conduction_spin_splitting_coefficient_α_eV_Å": 1.0}, "ground_state": {"method": "r²SCAN+rVV10", "program": "dft", "energy_above_hull_meV_per_atom": 3, "magnetic_order": "none"}, "notes_on_the_results": {"notes": ["In so narrow a gap the coupling may have inverted the bands, which this calculation doesn't check.", "r²SCAN's gap with the coupling, 0.16 eV, is well under HSE06's with spin–orbit coupling, 0.34, which can make the spin splittings many times too large.", "Without the coupling, the valence edge at Γ has three levels within 222 meV. With it, the second pair of levels there lies 122 meV lower than the first, and the third 421 meV lower. The closest fit to one threefold level has a split-off energy of 312 meV. That doesn't count as a value, since the coupling may have carried them past the other edge.", "Without the coupling, the conduction edge isn't a threefold level that lies clear of the other bands, so it gets no split-off energy.", "Spins at the valence edge: the band's two branches lie 13 meV apart. The edge lies 0.011 Å⁻¹ from Γ, where time reversal makes them meet, and 3.0 meV higher than the band there. Near Γ they part by 2αk, with a linear coefficient α of 0.89 eV Å along [0 1 0], 0.45 along [1 0 0], and next to nothing at right angles to both. The edge's offset is partly in a direction with less splitting, and parts the levels only as 0.008 Å⁻¹ would at the largest α. The two branches carry next to no spin. What they have is about 7% of a full spin, and its share on one axis, 58%, doesn't count.", "Spins at the conduction edge: the band's two branches lie 27 meV apart. The edge lies 0.014 Å⁻¹ from Γ, where time reversal makes them meet, and 7.1 meV lower than the band there. Near Γ they part by 2αk, with a linear coefficient α of 1.02 eV Å along [1 0 0], 0.34 along [0 1 0], and next to nothing at right angles to both. The spins keep mostly to one axis, along [0 1 0]. Their component along it makes up 92% of their squared length, with each direction of k weighted by its splitting squared. Rashba's pattern makes up 77% of the spins' squared length, with the same weights.", "The remaining notes are on the crystal's structure and ground state.", "In r²SCAN+rVV10, a gap as narrow as this crystal's is often half the real one, or less."]}, "run_times": {"this_property": ["r²SCAN single point, 2 runs (10 atoms): 14 s (45 k-points) and 27 s (144 k-points) on 4 vCPUs (Intel Xeon).", "r²SCAN single point with band energies (10 atoms, 80 k-points, bands at 83 k-points): 8 s on 16 vCPUs (AMD EPYC).", "r²SCAN single point with band energies, 2 runs (10 atoms, 80 k-points): 18 s (bands at 7 k-points) and 22 s (bands at 10 k-points) on 4 vCPUs (Intel Xeon).", "r²SCAN+SOC single point with band energies (10 atoms, 48 k-points, with a search for the band edges over many further k-points): 48 s on 16 vCPUs (AMD EPYC).", "Together these used 20 vCPU-minutes."]}}